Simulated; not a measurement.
{"formula": "Cs2PuF6", "space_group": "P-3m1", "property": "effective masses", "method": {"name": "r²SCAN without spin–orbit coupling or phonons, as the bare bands' conductivity masses, averaged over each edge's carriers at 300 K", "program": "The DFT code and BoltzTraP2 26.3.1"}, "notes": ["A carrier's mass is the harmonic mean over directions.", "The distance to the next band is the least at one k-point, among the states within 0.1 eV of the edge.", "The masses are averaged over magnetic domains.", "A density-of-states mass is that of one band with both spins which would hold as many carriers.", "The moments are held in their order, which a real crystal may have lost at 300 K. Another order, even of nearly the same energy, can halve or double a heavy mass.", "Values are capped at 50 mₑ. A heavier mass is only rough, and the interpolation's noise can make it far too light.", "In reality an actinide's 5f bands are much changed by spin–orbit coupling and by correlation, which are left out, so the figures for any edge that is made of them are only a rough guide.", "The remaining notes are on the crystal's structure and ground state.", "A partly filled 5f shell has several states in r²SCAN, and a calculation can end in one that is up to 0.1 eV per atom above the lowest, with another gap and another ranking of the magnetic orders.", "r²SCAN puts the filled 5f levels of plutonium too high and the empty ones too low, so the real gap may be much wider than r²SCAN's, as it was by 1.5 to 2 eV in our tests of three dioxides.", "r²SCAN can choose the wrong magnetic order, or give one to a crystal that really has none."], "caution": "Some of these results are doubtful; see the notes after them.", "structure": {"cell": {"a": 6.616, "c": 4.917}, "sites": [["Cs", "2d", "1/3", "2/3", 0.2953], ["Pu", "1a", 0, 0, 0], ["F", "6i", 0.1603, 0.8397, 0.7693]], "relaxed_in": "r²SCAN", "starting_structure": "a calculated one, made by putting other elements into a structure from the Materials Project or the Crystallography Open Database and relaxing it with the learned potential PET-OMat"}, "values": {"electron_mass_mₑ": "over 50", "electron_masses_by_direction_mₑ": {"in the ab plane": "over 50", "along c": "over 50"}, "electron_density_of_states_mass_mₑ": 26, "effective_density_of_conduction_states_at_300_K_per_cm3": 3.3e+21, "conduction_bottom_at": "L", "distance_to_the_next_conduction_band_of_its_spin_eV": 0.2, "distance_to_the_conduction_bottom_of_the_other_spin_eV": 0.95, "hole_mass_mₑ": "over 50", "hole_masses_by_direction_mₑ": {"in the ab plane": "over 50", "along c": "over 50"}, "hole_density_of_states_mass_mₑ": 27, "effective_density_of_valence_states_at_300_K_per_cm3": 3.5e+21, "valence_top_at": "Γ", "distance_to_the_next_valence_band_of_its_spin_eV": 0.0, "distance_to_the_valence_top_of_the_other_spin_eV": 2.69}, "ground_state": {"method": "r²SCAN", "program": "dft", "energy_above_hull_meV_per_atom": 0, "magnetic_order": "ferromagnetic", "kind_of_order_is_decided_in_this_method": false}, "notes_on_the_results": {"notes": ["Electrons, whose edge lies at L: 290 mₑ in the ab plane and 190 along c, with a harmonic mean of 250. Their density-of-states mass, that of one band with both spins which would hold as many carriers as all their valleys do, is 25.9 mₑ. At the edge's own wavevector, the next band of its spin lies 0.24 eV higher. Among the states within 0.1 eV of the edge, that vertical distance falls to about 0.20 eV. The other spin's edge lies about 0.95 eV higher.", "Holes, whose edge lies at Γ: 170 mₑ in the ab plane and 220 along c, with a harmonic mean of 180. Their density-of-states mass, that of one band with both spins which would hold as many carriers as all their valleys do, is 26.7 mₑ. At the edge's own wavevector, the next band of its spin lies 0.05 eV lower. Among the states within 0.1 eV of the edge, that vertical distance falls to zero. The other spin's edge lies about 2.69 eV lower.", "HSE06 puts the conduction bottom at M, so the electrons' masses may differ from these.", "HSE06 puts the valence top at M, so the holes' masses may differ from these.", "The gap of these bands, 1.59 eV, is well under HSE06's, 3.98, so their edges may be other states than the real ones, or have other shapes.", "The remaining notes are on the crystal's structure and ground state.", "The ground state's moments on plutonium are the spins alone, without the orbital moments that spin–orbit coupling brings. The real moments on plutonium, and their order, may be quite different, or they may vanish.", "The magnetic order is undecided, since the lowest states are too close to rank with confidence.", "A distortion to a lower symmetry strains the crystal by up to 0.4% and shifts atoms by up to 0.03 Å, which is averaged out in the structure that is given."], "on_the_method": {"known_error": "We have no test on magnets or on bands as narrow as its electrons' and holes', whose masses depend strongly on the functional, and whose real carriers often hop as small polarons."}}, "run_times": {"this_property": ["r²SCAN single point with band energies, 5 runs (9 atoms, 192 k-points, spin-polarised): from 24 s (bands at 40 k-points) to 73 s (bands at 320 k-points) on 16 vCPUs, summing to 4.0 min.", "BoltzTraP2, band interpolation and Boltzmann transport (9 atoms, 5 bands, 86 irreducible k-points): 5 s on 4 vCPUs (Intel Xeon).", "Together these used 64 vCPU-minutes."]}}